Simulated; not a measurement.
{"formula": "Pb(OH)I", "space_group": "Pnma", "property": "point defect", "of": {"defect": "C on O's site"}, "method": {"name": "HSE06 supercell at one k-point, with the atoms held where r²SCAN left them after a search in PBEsol, and corrected for its size", "program": "VASP 6.6.1, with our DFT code for the band gap and the permittivities, and pydefect 0.10.1 for the correction", "known_error": "Only two deep acceptors' levels were checked, which were 0.06 and 0.13 eV deeper than measured; it binds localised holes less deeply than our study in r²SCAN, by up to 2 eV in the widest gaps."}, "notes": ["Charges from +4 to −4 were calculated, in a supercell of 64 atoms whose images lie 11.6 Å apart. There, at one mean-value k-point, away from Γ, VASP relaxed 32 defect structures with PBEsol, and then, with r²SCAN, the best at each charge that the defect held. A relaxation stops, often at its first step in the second functional, once it is predicted to gain under 4 meV more in the first or 8 meV in the second, and that gain is counted. One that runs out of steps may have up to 50 meV left. The size correction (after Kumagai and Oba) uses a static permittivity of 16 to 40 by axis.", "The remaining notes are on the crystal's structure and ground state.", "The gap in r²SCAN is typically 20 to 30% too narrow, by our tests.", "With spin–orbit coupling a gap in r²SCAN is usually too narrow, so it needn't be nearer the real one than the gap without."], "caution": "Some of these results are doubtful; see the notes after them.", "structure": {"cell": {"a": 7.913, "b": 4.233, "c": 10.558}, "sites": [["Pb", "4c", 0.1803, 0.25, 0.0794], ["O", "4c", 0.3858, 0.25, 0.4656], ["H", "4c", 0.3145, 0.25, 0.3911], ["I", "4c", 0.4483, 0.25, 0.819]], "relaxed_in": "r²SCAN", "starting_structure": "a calculated one from the Materials Project"}, "values": {"host_band_gap_eV": 3.68, "stable_charges": [4, 3, 2, 1, 0, -2], "further_charges_may_be_stable": true, "transition_levels": [{"charges": "+4/+3", "above_valence_band_eV": 0.12, "below_conduction_band_eV": 3.57}, {"charges": "+3/+2", "above_valence_band_eV": 0.7, "below_conduction_band_eV": 2.98}, {"charges": "+2/+1", "above_valence_band_eV": 1.68, "below_conduction_band_eV": 2.0}, {"charges": "+1/0", "above_valence_band_eV": 1.79, "below_conduction_band_eV": 1.9}, {"charges": "0/-2", "above_valence_band_eV": 2.05, "below_conduction_band_eV": 1.63}]}, "ground_state": {"method": "r²SCAN", "program": "our DFT code", "energy_above_hull_meV_per_atom": 0, "magnetic_order": "none"}, "notes_on_the_results": {"notes": ["VASP then ran HSE06 on eight of the defect's structures and on the perfect cell, with the atoms held. Those are the states that were stable in r²SCAN or might become so, and the hybrid hasn't tested any other charge. The valence-band top is the perfect cell's highest level, moved by r²SCAN's step from its k-point to the true top, and the gap of 3.7 eV is HSE06's by our DFT code. These values leave out spin–orbit coupling, which narrows the ground state's gap by 0.61 eV.", "As the Fermi level rises through the gap, the defect's charge goes from +4 to +3, then +2, then +1, then 0, then −2. (+4/+3) lies 0.12 eV above the valence-band top and 3.57 eV below the conduction-band bottom. (+3/+2) lies 0.70 eV above the valence-band top and 2.98 eV below the conduction-band bottom. (+2/+1) lies 1.68 eV above the valence-band top and 2.00 eV below the conduction-band bottom. (+1/0) lies 1.79 eV above the valence-band top and 1.90 eV below the conduction-band bottom. (0/−2) lies 2.05 eV above the valence-band top and 1.63 eV below the conduction-band bottom. It takes more than one electron at once, but there the charge −1 lies 0.09 eV higher, so near that a negative U isn't shown.", "Counting from the valence-band top, the study from r²SCAN's energies, in the same gap, has (+4/+3) at 0.17 eV; (+3/+2) at 0.71 eV; (+2/+1) at 1.55 eV; (+1/−1) unsettled at 1.81 eV; (−1/−2) at 2.13 eV. That study's energy at a charge of −1 isn't plain r²SCAN's, whose self-interaction tends to spread a carrier. The trapped hole's energy is taken from its orbital, as calculated in the same structure without that carrier.", "At a charge of −2, it has 1 H at 1.09 Å, where O had 1 H at 0.97 Å. At a charge of 0, it has 1 H at 1.10 Å, where O had 1 H at 0.97 Å, and lies 0.9 Å off the site, and one H atom has moved 1.4 Å off its site. At a charge of +1, with one unpaired electron and 51% of the atoms' spin on one C, it has 1 H at 1.09 Å, where O had 1 H at 0.97 Å, and lies 0.7 Å off the site, and one H atom has moved 1.4 Å towards the defect's site. At a charge of +2, it has 1 H at 1.10 Å, where O had 1 H at 0.97 Å, and lies 1.7 Å off the site, and one H atom has moved 1.3 Å off its site. At a charge of +3, with one unpaired electron and 53% of the atoms' spin on one C, it has 1 H at 1.09 Å, where O had 1 H at 0.97 Å, and lies 2.0 Å off the site, and one H atom has moved 1.9 Å off its site.", "At a charge of +4, HSE06 leaves a force of 0.8 eV/Å, net of any in the perfect cell, on an atom, so that state might gain up to some tenths of an eV by relaxing. With self-interaction taken out, the study in r²SCAN traps a hole 2.13 eV from the valence-band top, at a charge of −1. Methods can differ by half an eV or more on such a carrier, even on one structure.", "That near the valence-band top, and at so high a charge, (+4/+3) may not lie in the gap at all, given the error of the correction for the cell's size.", "At a charge of +3 it has moved so far that it is really an interstitial beside a vacancy. Only the nearest neighbours are listed, so longer bonds may be left out.", "The charge +1 is stable by only 0.06 eV, which is within this method's error, so it may not be stable at all. In the study in r²SCAN, the last hole at a charge of +4 is bound hardly more deeply, if at all, than one that traps itself in the perfect crystal, which gains 0.36 eV with its self-interaction avoided. So it may belong or pass to the host, and that charge may not be stable. In such a compound of Pb, HSE06's gap may be too wide as well as too narrow, and the levels' depths err with it."]}, "run_times": {"this_property": ["Our DFT code, r²SCAN single point, 2 runs (16 atoms): 11 s (36 k-points) and 21 s (120 k-points) on 4 vCPUs (AMD EPYC).", "Our DFT code, HSE06 single point with band energies (16 atoms, 20 k-points, bands at 7 k-points): 1.8 min on 16 vCPUs (AMD EPYC).", "Our DFT code, r²SCAN single point with band energies (16 atoms, 72 k-points, bands at 4 k-points): 24 s on 4 vCPUs (Intel Xeon).", "Our DFT code, r²SCAN DFPT Γ-point phonons, permittivity and Born charges with their ground state (16 atoms, 36 k-points, further k-points of its own for the field's response): 91 s on 16 vCPUs (Intel Xeon).", "Our DFT code, r²SCAN DFPT Γ-point phonons with their ground state (16 atoms, 120 k-points): 77 s on 16 vCPUs (Intel Xeon).", "pydefect, finite-size charge corrections, 53 runs: 1 to 4 s each on 4 vCPUs, summing to 2.1 min.", "Its runs, timed or not, include those on the perfect crystal, and the semilocal search for the defect's structures."]}}